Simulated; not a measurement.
{"formula": "NiPt4Au", "space_group": "P4/mmm", "property": "optical response and colour of a metal", "method": {"name": "r²SCAN", "program": "dft", "known_error": "In our tests on 21 metals, its reflectance near 633 nm missed the measured one by 4 percentage points in the median, but by 19 to 28 in copper, TiN and AuAl₂, and in an earlier test by 38 in VN."}, "notes": ["The spectrum is that of independent particles, without local fields or spin–orbit coupling. The free electrons' damping isn't calculated, but taken as 0.1 eV. The transitions between bands are smeared by 0.1 eV, and their lifetimes, which would smooth peaks and dips, are left out.", "A reflectance is a flat surface's at normal incidence, and the colour is that of its mirror reflection in daylight. They and ε are means over polarisations. The film is free-standing and has that mean ε, and the sunlight is AM1.5G. The sphere is far smaller than the wavelength, and a value for a range is a mean over photon energy.", "These are the figures of the magnetic order that is given, and can change much with that order. The plasma energy and colour can be far off if the moments are false.", "The lowest plasmon is taken as the first energy at which ε₁ rises through zero with an ε₂ under 2, or under 5 if that zero is sharp.", "The remaining notes are on the crystal's structure and ground state.", "r²SCAN can give a metal moments that are too large, or that the real one lacks, and can choose the wrong order."], "structure": {"cell": {"a": 2.767, "c": 11.696}, "sites": [["Ni", "1a", 0, 0, 0], ["Pt", "2g", 0, 0, 0.3186], ["Pt", "2h", 0.5, 0.5, 0.146], ["Au", "1d", 0.5, 0.5, 0.5]], "relaxed_in": "r²SCAN", "starting_structure": "a calculated one from the Alexandria database"}, "values": {"unscreened_plasma_energy_of_free_electrons_eV": 6.67, "least_unscreened_plasma_energy_over_polarisations_eV": 5.86, "polarisation_of_plasmon_and_onset": "across c", "lowest_plasmon_eV": null, "interband_onset_eV": null, "reflectance_percent": {"450 nm": 63, "550 nm": 68, "633 nm": 73, "650 nm": 73}, "permittivity_at_633_nm": {"ε1": -17, "ε2": 20}, "interband_ε2": {"0.5 eV": 123, "0.75 eV": 75, "1 eV": 53, "1.25 eV": 36, "1.5 eV": 27, "2 eV": 18, "3 eV": 11, "5 eV": 5.0}, "plasmonic_quality_−ε1/ε2_at_633_nm": 0.88, "colour_CIELAB": {"L*": 86, "a*": 2, "b*": 5, "C*": 5}, "sunlight_absorbed_by_an_opaque_piece_percent": 25, "daylight_through_a_10_nm_film_percent": 23, "width_of_hyperbolic_range_eV": 0.0, "absorption_of_a_small_sphere_in_water_um2_per_um3": {"400 to 700 nm": 15, "700 to 1350 nm": 2.6}, "mean_interband_ε2_from_800_to_2500_nm": 57}, "ground_state": {"method": "r²SCAN", "program": "dft", "energy_above_hull_meV_per_atom": 31, "magnetic_order": "ferromagnetic"}, "notes_on_the_results": {"notes": ["The free electrons' plasma energy is 6.67 eV (7.0 across c and 5.9 along c). The plasmon is given for light polarised across c, where the crystal conducts best. That polarisation's ε₁ first rises through zero at 5.88 eV, but with an ε₂ of 4.2 that is too damped to count as a plasmon. With such a loss a zero counts only if its width is under a fifth of its energy, and this one's width is 4.84 eV. That polarisation has no plasmon up to 24 eV.", "For light polarised across c, the ε₂ of the transitions between bands is already over 1 at 0.3 eV, the lowest energy that is looked at, so no onset is given.", "At 633 nm, depending on the polarisation, it reflects 75% across c and 70% along c, a contrast of 5 points.", "The absorption of a small sphere of it in water has no strong, clear peak between 0.5 and 5 eV, but rises to 96 μm² per μm³ by 5 eV. The sphere's plasmon needs ε₁ near −3.5 and a small ε₂.", "From 5.72 eV to 5.88 eV, ε₁ is negative for one polarisation and positive for another. But to count as hyperbolic it has to be larger in size than ε₂ in both, and no such range is 0.05 eV wide. Within that stretch it comes nearest at 5.80 eV, where ε is −0.15 + 4.2i across c and 0.04 + 4.6i along c."]}, "run_times": {"this_property": ["r²SCAN single point with independent-particle optics (6 atoms, 1,296 k-points, 324-point k-mesh for the optics, 112 bands, k·p interpolation between the k-points, spin-polarised): 2.2 min on 4 vCPUs (AMD EPYC)."]}}